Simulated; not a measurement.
{"formula": "Rb2CdSnSe4", "space_group": "I-42m", "property": "electric field gradients and quadrupole couplings", "method": {"name": "r²SCAN+rVV10", "program": "dft", "known_error": "In our tests on 74 crystals, 83 quadrupole couplings of various elements lay typically 10% from the measured ones, and within 25% four times in five, though small ones can be far off."}, "notes": ["The gradients are for atoms at rest. Vzz is the tensor's principal value of largest size. A coupling is the size of eQVzz/h, for the isotope's tabulated quadrupole moment Q (Stone, IAEA, INDC(NDS)-0833, 2021).", "Spin–orbit coupling is left out, which can move the gradients at and beside Sn. In our tests it moved some heavy elements' by next to nothing, and Bi's in Bi₂Se₃ by over half.", "The remaining notes are on the crystal's structure and ground state.", "The gap in r²SCAN+rVV10 is typically 20 to 30% too narrow, by our tests.", "With spin–orbit coupling a gap in r²SCAN+rVV10 is usually too narrow, so it needn't be nearer the real one than the gap without."], "structure": {"cell": {"a": 8.259, "c": 7.007}, "sites": [["Rb", "4c", 0, 0.5, 0], ["Cd", "2a", 0, 0, 0], ["Sn", "2b", 0, 0, 0.5], ["Se", "8i", 0.1676, 0.1676, 0.2659]], "relaxed_in": "r²SCAN+rVV10", "starting_structure": "a calculated one, made by putting other elements into a structure from the Materials Project or the Crystallography Open Database and relaxing it with the learned potential PET-OMat"}, "values": {"sites": {"Rb": {"Vzz_1e21_V_per_m2": 5.05, "asymmetry": 0.34, "Vzz_axis": "along c (towards a neighbouring Rb)", "isotope": "87Rb", "quadrupole_coupling_size_MHz": 16.3, "highest_NQR_line_MHz": 8.3}, "Cd": {"Vzz_1e21_V_per_m2": -5.25, "asymmetry": 0.0}, "Sn": {"Vzz_1e21_V_per_m2": -2.99, "asymmetry": 0.0}, "Se": {"Vzz_1e21_V_per_m2": 29.0, "asymmetry": 0.69}}}, "ground_state": {"method": "r²SCAN+rVV10", "program": "dft", "energy_above_hull_meV_per_atom": 0, "magnetic_order": "none"}, "run_times": {"this_property": ["r²SCAN+rVV10 single point with electric field gradients (8 atoms, 192 k-points): 47 s on 4 vCPUs (Intel Xeon)."]}}